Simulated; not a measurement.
{"formula": "MgTiMoO6", "space_group": "P4_2nm", "property": "large polarons", "method": {"name": "r²SCAN, by Fröhlich's model and Feynman's solution of it, from the band masses, the Born charges and the vibrations at Γ", "program": "dft", "known_error": "In our tests on six simple semiconductors and halides, the electrons' coupling lay within 20% of the value that follows from measurements in five (listed by Devreese, arXiv:cond-mat/0004497) and was half of it in CuCl (whose measured phonon we took from memory), and holes, edges of d or f bands and compounds of Pb, Bi or Po weren't tested."}, "notes": ["Masses are in electron masses, at the polar phonons' energy from each band edge, and α is the Fröhlich coupling. The model leaves out short-range forces, which can trap a carrier whatever its α.", "Here k is in the reciprocal vectors of the cell that is given.", "The remaining notes are on the crystal's structure and ground state.", "The gap in r²SCAN is typically 20 to 30% too narrow, by our tests."], "caution": "Some of these results are doubtful; see the notes after them.", "values": {"electron_frohlich_coupling": null, "electron_polaron_binding_meV": null, "electron_polaron_mass_m_e": null, "hole_frohlich_coupling": null, "hole_polaron_binding_meV": null, "hole_polaron_mass_m_e": null, "mean_longitudinal_polar_phonon_meV": null}, "structure": {"cell": {"a": 4.651, "c": 8.913}, "sites": [["Mg", "2a", 0, 0, 0], ["Ti", "2a", 0, 0, 0.3303], ["Mo", "2a", 0, 0, 0.6665], ["O", "4c", 0.1876, 0.1876, 0.5017], ["O", "4c", 0.2017, 0.2017, 0.8175], ["O", "4c", 0.2065, 0.2065, 0.1747]], "relaxed_in": "r²SCAN", "starting_structure": "a calculated one from the Alexandria database"}, "ground_state": {"method": "r²SCAN", "program": "dft", "energy_above_hull_meV_per_atom": 78, "magnetic_order": "none"}, "notes_on_the_results": {"notes": ["A vibration at Γ is imaginary, at 179i cm⁻¹, so the crystal would distort. That vibration's kinetic energy is 46% Ti, 40% Mo and 13% O.", "ε∞ is 6.59. What follows is for the undistorted crystal, and leaves out any vibration that stays imaginary with the long wave's own field. By the others, 1/ε∞ − 1/ε₀, as a mean over directions, is 0.145. The longitudinal polar modes that screen most lie between 56 and 105 meV. Of all this, only ε∞ counts as a value.", "Electrons, at a point near k = (0.25, 0, 0): the conductivity mass is 1.5, and α uses ⟨√m⟩² = 1.5. Summed over the polar modes, α is 2.24, and with a mean phonon of 88 meV the length √(ħ/2mω) is 5.3 Å. That is only a few atomic spacings, so the model's values are rough, and the carrier may well trap itself and hop. The polaron is bound by 204 meV, and its mass is 2.3. At 0.34 Å⁻¹ from this edge the band is still within 0.03 eV of it, where even the heaviest fitted mass would put it 0.17 eV away. So the band is flatter along that way than the model takes it to be, or has another valley there, and these carriers' values are rough. None of these numbers for the electrons counts as a value, since the crystal would distort.", "Holes, at Γ: the conductivity mass is 2.1, and α uses ⟨√m⟩² = 2.2. Summed over the polar modes, α is 2.65, and with a mean phonon of 89 meV the length √(ħ/2mω) is 4.5 Å. The polaron is bound by 244 meV, and its mass is 3.7. So heavy a carrier, with so short a length, may really be a small polaron, which this model doesn't describe. None of these numbers for the holes counts as a value, since the crystal would distort."]}, "run_times": {"this_property": ["r²SCAN DFPT Γ-point phonons, permittivity and Born charges with their ground state (18 atoms, 72 k-points, further k-points of its own for the field's response): 94 s on 16 vCPUs (Intel Xeon).", "r²SCAN single point with band energies (18 atoms, 75 k-points, bands at 98 k-points): 15 s on 16 vCPUs (Intel Xeon).", "r²SCAN single point with band energies (18 atoms, 75 k-points, bands at 49 k-points): 41 s on 4 vCPUs (Intel Xeon).", "Together these used 32 vCPU-minutes."]}}